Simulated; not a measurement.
{"formula": "ZnF6", "space_group": "P-1", "property": "band gap under pressure", "method": {"name": "r²SCAN+rVV10, from cells of slightly less and more volume with the shape and atoms relaxed, at 0 K", "program": "dft", "known_error": "In our tests of r²SCAN on nine mostly stiff crystals without moments, the gap's dE/d ln V was on average 1.0 eV from the measured one and its dE/dP 7 meV per GPa, though a soft crystal's error per GPa can be many times that."}, "notes": ["Its molecules, chains or layers are only weakly bound to one another, so the modulus, and any slope per GPa, is rough.", "The remaining notes are on the crystal's structure and ground state.", "The gap of a halide in r²SCAN+rVV10 is typically 25 to 35% too narrow, by our tests."], "caution": "Some of these results are doubtful; see the notes after them.", "structure": {"cell": {"a": 2.973, "b": 5.263, "c": 5.684, "alpha": 98.42, "beta": 95.73, "gamma": 88.01}, "sites": [["Zn", "1a", 0, 0, 0], ["F", "2i", 0.0073, 0.6518, 0.2012], ["F", "2i", 0.2021, 0.7259, 0.4423], ["F", "2i", 0.4742, 0.839, 0.812]], "relaxed_in": "r²SCAN+rVV10", "starting_structure": "a calculated one from the Alexandria database"}, "values": {"gap_slope_with_pressure_meV_per_GPa": -39.9, "gap_slope_with_log_volume_eV": 0.78, "least_direct_gap_slope_with_log_volume_eV": 0.72, "hydrostatic_bulk_modulus_GPa": 19.7}, "ground_state": {"method": "r²SCAN+rVV10", "program": "dft", "energy_above_hull_meV_per_atom": 125, "band_gap_eV": 1.75, "magnetic_order": "none"}, "notes_on_the_results": {"notes": ["With 2% less and more volume (steps of 0.02 in ln V), and the shape and atoms relaxed, the pressure changes by +0.42 and −0.36 GPa, which is a bulk modulus of 19.7 GPa. Each 1% of volume changes a by 0.06%, b by 0.64% and c by 0.34%, and the angles too.", "The r²SCAN+rVV10 gap changes by −15 meV when squeezed and by +16 meV when stretched, so dE/d ln V is 0.78 eV and dE/dP is −39.9 meV per GPa.", "The least direct gap changes by −14 meV when squeezed and by +15 meV when stretched, so its dE/d ln V is 0.72 eV and its dE/dP is −36.4 meV per GPa.", "A slope of under 1 eV in the volume is within the method's error, so even its sign is unsure."]}, "run_times": {"this_property": ["r²SCAN+rVV10 relaxation in a fixed cell, 11 runs (7 atoms, 448 k-points): from 6 s (2 steps) to 21 s (6 steps) on 16 vCPUs (AMD EPYC), summing to 2.3 min.", "r²SCAN+rVV10 single point with band energies, 3 runs (7 atoms, 112 k-points, bands at 143 k-points): 7 to 9 s each on 4 vCPUs (AMD EPYC), summing to 24 s.", "Together these used 38 vCPU-minutes."]}}